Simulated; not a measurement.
{"formula": "Ra2V3HP6O22", "space_group": "P-1", "property": "orbital make-up of the electronic states", "method": {"name": "r²SCAN+U (U = 1 eV on V), with Löwdin's projections of the states", "program": "our DFT code", "known_error": "In our tests on eleven compounds of Cr to Ni, VASP's U, which acts on other orbitals than our DFT code's, gave the d states 1 to 9 points more of the valence edge, in one made the lowest empty state another band's, and moved the d states' centre up by up to 0.4 eV and the anion's p down by up to 0.6 in the five where those were compared, while another choice of orbitals often changes a share by 10 to 60% of itself."}, "notes": ["Our DFT code projects the states on free atoms' orbitals, made orthogonal by Löwdin's method, and our own script averages over energy, so counts and shares are approximate.", "A shell's centre is the mean energy of the middle 80% of its filled states, over all its element's atoms, and its marks are the means around their 10% and 90% points. Its count includes its share of the bonds, so a formally empty shell has one too.", "Energies are from the valence-band top, and states are counted down to −12 eV. A shell may have gaps between its marks, so its centre is a mean and needn't be a level. Weight in a distant band can pull a mark far out, and the centre too.", "The U lowers the filled states of the shell that it acts on and raises the empty ones, so these figures depend on its size.", "The shares of the highest filled and the lowest empty state are means over any states that are degenerate with them. Those within 0.3 eV can differ, since a flatter band nearby can outweigh that state.", "The rest of the states lies in shells that aren't named, such as most elements' outer s, or in no orbital, as between the atoms. Most metals' empty p shells aren't projected on, so their neighbours' counts and shares take in part of that weight.", "The empty d shell of Ra is projected on for the shares, and not for the counts.", "The d shell of Ra is wide enough to take in part of the neighbours' states, so its weight in the filled states can be too high.", "The values leave out spin–orbit coupling.", "The remaining notes are on the crystal's structure and ground state.", "Nearly all the compounds of Ra from which the hull is built are copies of like elements' compounds, so a missing competing phase is likelier than usual.", "In our tests on oxides, the gap in r²SCAN with a U missed measured ones by 0.5 eV on average, and was about as often too wide as too narrow.", "r²SCAN+U can choose the wrong magnetic order, or give one to a crystal that really has none."], "caution": "Some of these results are doubtful; see the notes after them.", "structure": {"cell": {"a": 4.865, "b": 8.058, "c": 11.4, "alpha": 88.75, "beta": 88.79, "gamma": 86.95}, "sites": [["Ra", "2i", 0.2744, 0.9936, 0.3223], ["V", "1a", 0, 0, 0], ["V", "2i", 0.2838, 0.5045, 0.2962], ["H", "1h", 0.5, 0.5, 0.5], ["P", "2i", 0.1811, 0.7004, 0.5513], ["P", "2i", 0.23, 0.3045, 0.8433], ["P", "2i", 0.469, 0.2445, 0.0722], ["O", "2i", 0.004, 0.4317, 0.8119], ["O", "2i", 0.0776, 0.3246, 0.3724], ["O", "2i", 0.1421, 0.125, 0.8482], ["O", "2i", 0.1322, 0.6747, 0.4205], ["O", "2i", 0.241, 0.8013, 0.9697], ["O", "2i", 0.2669, 0.8774, 0.5697], ["O", "2i", 0.2965, 0.091, 0.0901], ["O", "2i", 0.3203, 0.3557, 0.9714], ["O", "2i", 0.4129, 0.5661, 0.5866], ["O", "2i", 0.4627, 0.3407, 0.1836], ["O", "2i", 0.4837, 0.3125, 0.7617]], "relaxed_in": "r²SCAN+U (U = 1 eV on V)", "starting_structure": "a guess, made by putting other elements into another crystal's structure, with its cell estimated from like compounds, by learned potentials and a fit to DFT's volumes"}, "values": {"filled_shells": {"V 3d": {"electrons_per_atom": 3.0, "centre_eV": -2.3, "lower_mark_eV": -7.1, "upper_mark_eV": -0.2}, "H 1s": {"electrons_per_atom": 0.4, "centre_eV": -9.48, "lower_mark_eV": -10.7, "upper_mark_eV": -6.4}, "P 3p": {"electrons_per_atom": 1.1, "centre_eV": -6.83, "lower_mark_eV": -9.8, "upper_mark_eV": -4.0}, "O 2p": {"electrons_per_atom": 5.1, "centre_eV": -4.55, "lower_mark_eV": -8.3, "upper_mark_eV": -2.3}}, "shares_within_0.3_eV_of_the_valence_band_top_percent": {"V 3d": 75, "O 2p": 21, "P 3p": 1, "the rest": 2}, "shares_within_0.3_eV_of_the_conduction_band_bottom_percent": {"V 3d": 85, "O 2p": 12, "P 3p": 1, "the rest": 2}, "shares_of_the_highest_filled_state_percent": {"V 3d": 73, "O 2p": 24, "P 3p": 1, "the rest": 2}, "shares_of_the_lowest_empty_state_percent": {"V 3d": 86, "O 2p": 10, "P 3p": 1, "the rest": 2}, "other_spins_edge_below_the_valence_band_top_eV": 1.76, "other_spins_edge_above_the_conduction_band_bottom_eV": 1.28, "top_and_bottom_have_opposite_spins": false}, "ground_state": {"method": "r²SCAN+U", "program": "our DFT code", "energy_above_hull_meV_per_atom": 0, "magnetic_order": "ferromagnetic", "kind_of_order_is_decided_in_this_method": false}, "notes_on_the_results": {"notes": ["What a shell has below the lowest energy that is counted, as in the 2s bands of N, O and F, is left out, so its count can be short. That limit may run through a band here, so the marks and centres of H 1s may depend on it.", "The remaining notes are on the crystal's structure and ground state.", "The magnetic order is undecided, since the lowest states are too close to rank with confidence.", "The electrons with a U may settle in several states, and this is the lowest that a search found in this cell."]}, "run_times": {"this_property": ["Our DFT code, r²SCAN+U single point with density of states, 2 runs (34 atoms, 45 k-points, 420-point k-mesh for the density of states, spin-polarised): 4.3 to 4.9 min each on 16 vCPUs (Intel Xeon).", "Of these, the runs added for the analysis of the shells (methods run: r²SCAN+U) used 69 vCPU-minutes.", "Of these, the runs added for the analysis of the band edges (methods run: r²SCAN+U) used 78 vCPU-minutes.", "A calculation may also rest on runs that weren't added for it."]}}